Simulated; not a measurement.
{"formula": "Na3ErSb2Te6", "space_group": "C2/m", "property": "refractive index and optical absorption", "method": {"name": "r²SCAN+rVV10 by independent particles, moved to HSE06's gap, without excitons, local fields, phonons or spin–orbit coupling", "program": "our DFT code", "known_error": "We have no test with 4f electrons held in the core, and in our tests on 54 other crystals with direct gaps over 1.2 eV, it missed the refractive index measured below the gap by 3% on average."}, "notes": ["The 4f electrons of Er are held in the core, so every transition from or to them is missing, and the real crystal can absorb light below these onsets.", "The onsets share the error of HSE06's gap. In our tests on six semiconductors with 4f electrons in the core, HSE06's gap was narrower than the measured one, mostly an edge of absorption, by 0.35 eV on average and by up to 0.6.", "Coordinates of k are in the reciprocal axes of the conventional cell.", "The remaining notes are on the crystal's structure and ground state.", "Er is calculated as trivalent, with its 4f electrons held in the core, so their moment and levels are left out. Its PAW file is pslibrary's, regenerated with an added f projector that was set by agreement with VASP.", "The gap in r²SCAN+rVV10 is typically 20 to 30% too narrow, by our tests.", "With spin–orbit coupling a gap in r²SCAN+rVV10 is usually too narrow, so it needn't be nearer the real one than the gap without.", "The ground state's values with spin–orbit coupling are our DFT code's without it, plus the changes that VASP finds in r²SCAN, since our DFT code can't add it with our PAW files that hold 4f electrons in the core."], "caution": "Some of these results are doubtful; see the notes after them.", "structure": {"cell": {"a": 7.601, "b": 13.164, "c": 7.85, "beta": 108.79}, "sites": [["Na", "2a", 0, 0, 0], ["Na", "4g", 0, 0.329, 0], ["Er", "2d", 0, 0.5, 0.5], ["Sb", "4h", 0, 0.1662, 0.5], ["Te", "4i", 0.2457, 0, 0.7342], ["Te", "8j", 0.243, 0.3338, 0.7318]], "relaxed_in": "r²SCAN+rVV10", "starting_structure": "a calculated one from the Alexandria database"}, "values": {"refractive_index_at_long_wavelengths": 3.4, "electronic_permittivity": 11.6, "refractive_index_at_589_nm": 5.92, "refractive_index_at_589_nm_by_polarisation": {"perpendicular to the ab plane": 3.81, "along b": 6.88, "along a": 7.08}, "birefringence_at_long_wavelengths": 0.479, "birefringence_at_589_nm": 3.27, "abbe_number": null, "onset_of_direct_absorption_at_1_per_μm_eV": 2.05, "onset_above_band_gap_eV": 0.31, "onset_of_direct_absorption_at_10_per_μm_eV": 2.07, "direct_absorption_at_589_nm_per_μm": 23, "efficiency_of_an_ideal_solar_cell_0.5_μm_thick_by_direct_absorption_percent": 17.6}, "ground_state": {"method": "r²SCAN+rVV10", "program": "our DFT code", "energy_above_hull_meV_per_atom": 3, "magnetic_order_without_4f_moments": "none"}, "notes_on_the_results": {"notes": ["Every transition is moved up by 0.31 eV, which makes the least direct gap 2.05 eV, as in HSE06. The band gap in HSE06 is 1.74 eV, and without phonons nothing is absorbed between the two.", "The transition across r²SCAN+rVV10's least direct gap, at the zone-boundary point k = (0, 1, 0), is allowed: its Kane energy 2|p|²/m is 5.39 eV, as a mean over polarisations.", "The polarisations' onsets lie close together: their spread, from where one reaches 1 per μm to where all do, is 0.05 eV.", "Up to 9 eV, the mean ε₂, smoothed by 0.1 eV, has peaks of 17 at 2.2 eV, 24 at 3.3 eV and 6.3 at 6.0 eV.", "Light of 589 nm lies above the direct gap, so the index there is the real part of a complex one, which we haven't tested and which can change fast with the wavelength. The mean index doesn't rise from 656 nm to 486, where it is 4.46 and 3.87, so it has no Abbe number.", "The mean indices, the absorption, its onsets and the efficiency are from n and k averaged over the three principal polarisations, whose permittivities are the eigenvalues of the complex tensor. The electronic permittivity is the mean of those eigenvalues in the static limit, and so needn't be the mean index squared. At 589 nm the three polarisations have indices of 3.81, 6.88 and 7.08, and coefficients 4πk/λ of 0.98, 36 and 33 per μm. Where the polarisations differ much, a real film or powder can be far from their mean, depending on its grains' size and orientation.", "Sunlight (AM1.5G) offers 21.4 mA/cm² above the band gap of 1.74 eV, of which a film 500 nm thick on a mirror, with no reflection at its front, absorbs 13.4 by direct transitions. With only the radiative loss of a perfect absorber with that gap, a film's efficiency would be 17.6%. With so indirect a gap a real film also absorbs with a phonon's help, as silicon does, and could be far more efficient.", "Spin–orbit coupling, which is left out, narrows the least direct gap by an estimated 0.14 eV, and may move the onsets by as much.", "The remaining notes are on the crystal's structure and ground state.", "The ground state's band edges weren't searched for again with spin–orbit coupling, so its gap with that may be too wide."]}, "run_times": {"this_property": ["Our DFT code, HSE06 single point with band energies, 2 runs (12 atoms, 36 k-points): 2.6 min (bands at 1 k-point) and 7.4 min (bands at 8 k-points) on 16 vCPUs (Intel Xeon).", "Our DFT code, r²SCAN+rVV10 single point with independent-particle optics (12 atoms, 60 k-points, 152 bands, k·p interpolation between the k-points): 2.4 min on 4 vCPUs (Intel Xeon).", "Our DFT code, r²SCAN+rVV10 single point with independent-particle optics (12 atoms, 60 k-points, 1 k-point for the optics, 29 empty bands): 59 s on 4 vCPUs (Intel Xeon).", "Together these used 2.9 vCPU-hours."]}}